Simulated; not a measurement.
{"formula": "Zr4CoGa3", "space_group": "Pmm2", "property": "relaxed structure and formation energy", "method": {"name": "r²SCAN", "program": "dft", "known_error": "On magnetic metals in our tests, it missed measured formation enthalpies by 0.08 eV per atom and volumes by 2% on average. Its competing phases and elements may have used any of our builds. Put on one zero, their energies agreed within 0.13 meV per atom in nine of ten, but about one magnetic run in fifty ended in another state."}, "notes": ["A learned potential took the relaxation's first steps, and DFT finished it. No distortion of lower symmetry was looked for, except any that an order of spins or orbitals brings, so the crystal may be unstable against one.", "The hull is built from a list of measured and predicted phases of these elements, in the same method. Most of those were relaxed by a learned potential and then loosely by DFT, which in a few left the potential's cell as it was.", "In our tests the cohesive energies of 22 transition metals missed by 0.4 eV per atom on average, and a compound carries its elements' errors in proportion.", "The states at the Fermi level are averaged over about 0.1 eV.", "A label such as Zr1 counts that element's sites, in the structure's order.", "The formation energy is relative to ω-Zr (lower in r²SCAN than its usual form), ferromagnetic fcc Co (lower in r²SCAN than its usual form) and α-Ga.", "Our list of phases has no other structure of this formula, so none was compared.", "r²SCAN puts the magnetic metals Cr, Fe and Co too low in energy beside many of their compounds, so one that has been made can seem unstable, most of all where that element is among its competing phases. In our tests, the formation energies of CoSb, Co₂P, Zr₂Co, HfCo₂, FeGe, FeSi and Cr₃Si lay about 0.1 to 0.2 eV per atom above measured ones, but those of Pt's alloys with Cr or Fe (CrPt₃, FePt, FePt₃ and Fe₃Pt) lay about as far below.", "r²SCAN can give a metal moments that are too large, or that the real one lacks, and can choose the wrong order."], "values": {"formation_energy_eV_per_atom": -0.555, "energy_above_hull_meV_per_atom": 67, "cohesive_energy_eV_per_atom": 5.06, "band_gap_eV": 0.0, "states_at_fermi_level_per_eV_per_atom": 0.6, "unenhanced_sommerfeld_coefficient_mJ_per_K2_per_mol_of_atoms": 1.41, "density_g_per_cm3": 7.06, "volume_Å3_per_atom": 18.62, "magnetic_order": "antiferromagnetic", "kind_of_order_is_decided_in_this_method": true, "net_moment_μB_per_formula_unit": 0.0, "dimensions_of_bonding": 3, "is_polar": true, "nearest_neighbours_Å": {"Ga–Ga": 2.52, "Co–Ga": 2.55, "Zr–Co": 2.64, "Zr–Ga": 2.79}, "neighbours": {"Zr1": "1 Co at 2.64 Å, 6 Ga (4 at 2.81 and 2 at 3.03 Å) and 8 Zr (4 at 3.43, 2 at 3.66 and 2 at 3.75 Å)", "Zr2": "7 Ga (4 at 2.80, 1 at 2.82 and 2 at 2.98 Å) and 8 Zr (4 at 3.45, 2 at 3.66 and 2 at 3.75 Å)", "Zr3": "5 Ga (4 at 2.79 and 1 at 2.86 Å), 2 Co at 2.99 Å and 8 Zr (4 at 3.45, 2 at 3.46 and 2 at 3.75 Å)", "Zr4": "4 Co at 2.75 Å, 3 Ga (2 at 2.88 and 1 at 2.89 Å) and 6 Zr (4 at 3.43 and 2 at 3.46 Å)", "Co": "2 Ga at 2.55 Å and 7 Zr (1 at 2.64, 4 at 2.75 and 2 at 2.99 Å)", "Ga1": "2 Co at 2.55 Å and 7 Zr (4 at 2.79, 1 at 2.82 and 2 at 2.88 Å)", "Ga2 and Ga3": "2 Ga at 2.52 Å (101° apart) and 7 Zr at 2.80 to 3.03 Å"}, "shortest_distances_of_other_pairs_Å": {"Co–Co": 3.75}, "lowest_mixture_of_other_formulas": [{"formula": "ZrGa", "space_group": "I4_1/amd", "share_of_atoms": 0.75, "formation_energy_eV_per_atom": -0.724, "structure_is_from": "the Materials Project"}, {"formula": "ZrCo", "space_group": "Pm-3m", "share_of_atoms": 0.25, "formation_energy_eV_per_atom": -0.318, "structure_is_from": "the Materials Project"}], "energy_above_that_mixture_meV_per_atom": 67}, "structure": {"cell": {"a": 3.753, "b": 3.888, "c": 10.209}, "sites": [["Zr", "1a", 0, 0, 0], ["Zr", "1b", 0, 0.5, 0.3033], ["Zr", "1c", 0.5, 0, 0.5133], ["Zr", "1d", 0.5, 0.5, 0.7934], ["Co", "1a", 0, 0, 0.7418], ["Ga", "1b", 0, 0.5, 0.5796], ["Ga", "1c", 0.5, 0, 0.2332], ["Ga", "1d", 0.5, 0.5, 0.0761]], "relaxed_in": "r²SCAN", "before_relaxation": {"source": "a calculated one from the Alexandria database", "space_group": "Pmm2", "cell": {"a": 3.768, "b": 3.898, "c": 10.218}, "sites": [["Zr", "1a", 0, 0, 0], ["Zr", "1b", 0, 0.5, 0.3078], ["Zr", "1c", 0.5, 0, 0.5181], ["Zr", "1d", 0.5, 0.5, 0.7964], ["Co", "1a", 0, 0, 0.7443], ["Ga", "1b", 0, 0.5, 0.5835], ["Ga", "1c", 0.5, 0, 0.2373], ["Ga", "1d", 0.5, 0.5, 0.0782]]}}, "notes_on_the_results": {"notes": ["The relaxed crystal is itself among the listed phases, one from Alexandria."]}, "run_times": {"relaxation_and_ground_state": ["The learned potential PET-OMat, first guess at the structure, which DFT may not use (8 atoms): 7 s on 4 vCPUs (Intel Xeon).", "r²SCAN single point, 17 runs: from 9 s (8 atoms, 240 k-points, light settings) to 5.4 min (16 atoms, 320 k-points, spin-polarised) on 4 vCPUs, summing to 21 min.", "r²SCAN relaxation (8 atoms, 240 k-points, spin-polarised, 6 steps): 33 s on 16 vCPUs (AMD EPYC).", "r²SCAN single point with band energies (16 atoms, 320 k-points, bands at 155 k-points, spin-polarised): 2.3 min on 16 vCPUs (Intel Xeon).", "Together these used 2.1 vCPU-hours."]}}